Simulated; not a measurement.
{"formula": "CaPS4", "space_group": "P-1", "property": "phonon spectrum", "method": {"name": "harmonic phonons by finite displacements in r²SCAN+rVV10", "program": "Our DFT code for the forces and phonopy 4.13 for the interpolation, with our own scripts for the force constants and sums", "known_error": "In our tests of r²SCAN, 11 of 136 crystals with a measured structure had an imaginary mode, and in 7 crystals whose lowest mode was at 20i to 73i cm⁻¹, VASP's lay within 9 cm⁻¹ of it."}, "notes": ["The force constants are from frozen waves at 8 distinct wavevectors, on a superlattice that is at least 12 Å across.", "The LO–TO splitting is from Born charges and ε∞ found by perturbation theory in our DFT code with r²SCAN.", "The optical frequencies at Γ are without the shift of the longitudinal modes.", "The zone's boundary is listed only where a wave doubles the cell.", "The dispersion's lines are in the reciprocal axes of the conventional cell, and run from Γ up to the wave that doubles the primitive cell. A point with * is interpolated, which is least sure for the lowest branches, and can make a real mode imaginary. At ζ = 0 the longitudinal modes have their shift for that direction.", "A negative frequency is an imaginary one.", "Wavevectors q are in the reciprocal axes of the conventional cell.", "The remaining notes are on the crystal's structure and ground state.", "The gap in r²SCAN+rVV10 is typically 20 to 30% too narrow, by our tests."], "caution": "Some of these results are doubtful; see the notes after them.", "values": {"has_imaginary_modes": true, "most_imaginary_frequency_cm-1": -24, "most_imaginary_at": "q = (1/2, 1/2, 1/2)", "highest_frequency_cm-1": 651, "optical_frequencies_at_gamma_cm-1": [66, 69, 95, 105, 106, 112, 138, 146, 152, 169, 170, 179, 203, 203, 211, 218, 225, 244, 259, 267, 273, 277, 285, 306, 380, 395, 457, 463, 504, 573, 575, 621, 626], "highest_longitudinal_frequency_at_gamma_cm-1": 651, "frequencies_at_zone_boundary_cm-1": {"q = (1/2, 1/2, 1/2)": [-24, 26, 61, 69, 82, 96, 106, 110, 123, 124, 146, 157, 164, 171, 183, 202, 203, 218, 229, 231, 243, 262, 263, 274, 279, 286, 307, 381, 395, 463, 464, 505, 578, 590, 620, 639], "q = (1/2, 0, 1/2)": [-9, 45, 63, 67, 70, 90, 95, 115, 133, 136, 144, 162, 172, 179, 192, 192, 198, 206, 207, 232, 242, 260, 272, 273, 280, 282, 308, 380, 396, 465, 468, 506, 576, 583, 622, 634], "q = (1/2, 0, 0)": [18, 36, 57, 61, 70, 88, 105, 112, 128, 131, 145, 155, 168, 171, 183, 200, 201, 208, 218, 224, 245, 263, 263, 272, 278, 285, 308, 378, 395, 460, 466, 505, 578, 581, 630, 632], "q = (0, 1/2, 0)": [22, 31, 60, 67, 84, 95, 99, 120, 124, 129, 141, 148, 152, 174, 182, 188, 199, 209, 234, 241, 243, 261, 272, 276, 281, 282, 309, 384, 398, 463, 464, 505, 576, 576, 620, 651], "q = (1/2, 1/2, 0)": [24, 34, 46, 58, 78, 95, 98, 124, 124, 135, 143, 151, 152, 183, 186, 187, 196, 210, 229, 241, 242, 256, 272, 276, 283, 285, 313, 378, 395, 459, 463, 505, 583, 586, 626, 633], "q = (0, 0, 1/2)": [29, 30, 56, 57, 69, 87, 98, 102, 126, 133, 139, 162, 175, 184, 194, 197, 201, 203, 208, 237, 241, 257, 274, 275, 280, 286, 308, 388, 396, 463, 480, 504, 571, 579, 620, 632], "q = (0, 1/2, 1/2)": [31, 42, 57, 65, 87, 96, 103, 111, 114, 131, 139, 156, 157, 168, 185, 202, 205, 219, 231, 235, 238, 262, 264, 273, 279, 287, 308, 383, 398, 462, 465, 506, 571, 578, 629, 638]}, "dispersion_cm-1": {"(ζ, 0, 0)": {"ζ = 0": [0, 0, 0, 66, 72, 95, 105, 106, 112, 138, 146, 152, 169, 172, 180, 203, 203, 213, 219, 225, 244, 260, 267, 273, 279, 286, 306, 381, 395, 459, 463, 504, 575, 580, 621, 636], "ζ = 1/4*": [14, 24, 44, 61, 73, 89, 105, 112, 117, 135, 146, 153, 167, 172, 183, 200, 203, 211, 218, 224, 245, 260, 265, 273, 280, 285, 307, 379, 395, 459, 464, 505, 577, 580, 625, 635], "ζ = 1/2": [18, 36, 57, 61, 70, 88, 105, 112, 128, 131, 145, 155, 168, 171, 183, 200, 201, 208, 218, 224, 245, 263, 263, 272, 278, 285, 308, 378, 395, 460, 466, 505, 578, 581, 630, 632]}, "(0, ζ, 0)": {"ζ = 0": [0, 0, 0, 66, 69, 95, 105, 106, 112, 138, 146, 152, 169, 170, 180, 203, 210, 212, 225, 229, 244, 261, 267, 273, 277, 295, 306, 386, 395, 463, 463, 504, 575, 576, 621, 645], "ζ = 1/4*": [20, 36, 42, 61, 70, 89, 104, 114, 119, 132, 146, 149, 166, 173, 178, 199, 205, 207, 223, 242, 244, 261, 270, 271, 277, 291, 308, 386, 396, 462, 464, 506, 576, 576, 620, 648], "ζ = 1/2": [22, 31, 60, 67, 84, 95, 99, 120, 124, 129, 141, 148, 152, 174, 182, 188, 199, 209, 234, 241, 243, 261, 272, 276, 281, 282, 309, 384, 398, 463, 464, 505, 576, 576, 620, 651]}, "(0, 0, ζ)": {"ζ = 0": [0, 0, 0, 66, 70, 95, 105, 106, 113, 138, 147, 152, 169, 174, 179, 203, 203, 216, 225, 234, 244, 261, 267, 273, 285, 289, 306, 390, 395, 463, 479, 504, 575, 575, 621, 630], "ζ = 1/4*": [19, 29, 44, 59, 65, 84, 104, 105, 126, 133, 142, 154, 170, 181, 190, 199, 202, 209, 217, 235, 245, 259, 271, 273, 283, 287, 307, 389, 395, 463, 479, 504, 572, 578, 621, 631], "ζ = 1/2": [29, 30, 56, 57, 69, 87, 98, 102, 126, 133, 139, 162, 175, 184, 194, 197, 201, 203, 208, 237, 241, 257, 274, 275, 280, 286, 308, 388, 396, 463, 480, 504, 571, 579, 620, 632]}}, "density_of_states": {"bin_width_cm-1": 40, "percent_of_modes": [4, 8, 9, 12, 10, 11, 13, 7, 0, 6, 0, 6, 3, 0, 6, 5, 1], "percent_imaginary": 0.6}, "mean_frequency_cm-1": null, "zero_point_energy_meV_per_atom": null, "vibrational_entropy_J_per_K_mol_atoms": null, "isochoric_heat_capacity_J_per_K_mol_atoms": null}, "structure": {"cell": {"a": 6.355, "b": 6.76, "c": 7.559, "alpha": 95.67, "beta": 90.94, "gamma": 112.09}, "sites": [["Ca", "2i", 0.017, 0.2413, 0.3441], ["P", "2i", 0.1547, 0.824, 0.2344], ["S", "2i", 0.1424, 0.6367, 0.9807], ["S", "2i", 0.166, 0.2133, 0.7016], ["S", "2i", 0.2917, 0.6925, 0.4119], ["S", "2i", 0.3504, 0.1186, 0.1847]], "relaxed_in": "r²SCAN+rVV10", "starting_structure": "a calculated one from the Alexandria database"}, "ground_state": {"method": "r²SCAN+rVV10", "program": "our DFT code", "energy_above_hull_meV_per_atom": 85, "magnetic_order": "none"}, "notes_on_the_results": {"notes": ["There are imaginary modes at 2 of the 8 wavevectors that were calculated. The lowest calculated mode is 24i cm⁻¹ at q = (1/2, 1/2, 1/2). It has 53% of its kinetic energy on S and 44% on Ca. Ca moves furthest. So the crystal would probably distort at 0 K, unless zero-point motion prevents it. Heat can make such a structure stable, which harmonic phonons can't show.", "The sums over the modes don't count as values, since they need every mode to be real. With every imaginary mode, which is 0.6% of all, taken as a real one of the same size, the sums over the zone give a mean frequency of 257 cm⁻¹, a zero-point energy of 47.8 meV per atom, and at 298 K an entropy of 28.4 and a heat capacity of 21.3 J/(K·mol of atoms). The lowest gap in the spectrum runs from 250 to 256 cm⁻¹.", "The remaining notes are on the crystal's structure and ground state.", "The crystal's relaxation moved far from the starting structure."]}, "run_times": {"this_property": ["Our DFT code, r²SCAN+rVV10 single point, 163 runs: from 6 s (12 atoms, 64 k-points) to 16 s (24 atoms, 32 k-points) on 16 vCPUs (AMD EPYC), summing to 30 min.", "Our DFT code, r²SCAN DFPT permittivity and Born charges with their ground state (12 atoms, 60 k-points, further k-points of its own for the field's response): 17 s on 16 vCPUs (AMD EPYC).", "phonopy, phonon spectrum and thermal properties from given force constants (12 atoms): 4 s on 4 vCPUs (AMD EPYC).", "phonopy, phonon density of states from given force constants (12 atoms): 2 s on 4 vCPUs (AMD EPYC).", "phonopy, phonon dispersion from given force constants (12 atoms): 2 s on 4 vCPUs (AMD EPYC).", "Together these used 8.0 vCPU-hours."]}}